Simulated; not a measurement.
{"series": "on several surfaces: SiMe₃(OEt) binds at X–H and loses OEt as EtOH", "what_changes": "the surface", "about": "These values are gathered from the members' own records, and the series may have further members that aren't given here. A pair of members is compared in the methods that have both. The methods disagree on it if two put it in opposite orders, each by more than any stated margin, and it's otherwise too close to tell if one is within that margin. Signs are counted likewise. A percentage is null where the mean size is within the margin. Agreement between methods doesn't show that they're right.", "quantities": [{"quantity": "the barrier from the lowest earlier minimum on the surface to the saddle, in eV", "methods_and_checks": [{"for": ["Si(100)-(2×1), with one H on each dimer atom"], "about": "Plane-wave PAW DFT on slabs in the DFT code, with no zero-point terms. A learned potential proposed the structures, r²SCAN+rVV10 converged them, and any other method is a single point on those. This sort of step hasn't been checked against measurements. Where 17 of our saddles' energies from the gas were set against experiments, mostly for small molecules on silicon and metals, r²SCAN+rVV10 was off by 0.38 eV on average (70% of their mean size), and too low in 16. On the same structures the error was 0.30 eV (55%) in rev-vdW-DF2, 0.28 eV (51%) in RPBE. RPBE has no dispersion term, so can put a state that dispersion binds, as it does a large adsorbed molecule, far too high. The methods' agreement is therefore also counted without it. A value “on a cluster” is a hybrid's on the slab, corrected to the named method on a cluster that is cut from it, and so isn't independent of that hybrid's."}, {"for": ["amorphous SiO₂ with 4.1 OH per nm²", "α-cristobalite SiO₂(101) with 4.9 single silanols per nm²"], "about": "Plane-wave PAW DFT on slabs in the DFT code, with no zero-point terms. A learned potential proposed the structures, r²SCAN+rVV10 converged them, and any other method is a single point on those. This sort of step missed our check against measurements. Against 4 measured apparent activation energies, of silanes with silica's OH and of water with Al–CH₃, with zero-point terms added, r²SCAN+rVV10 was off by 0.27 eV on average (31% of their mean size), and too low in 2. On the same structures the error was 0.26 eV (30%) in HSE06-D3(BJ), 0.28 eV (33%) in rev-vdW-DF2, 0.48 eV (56%) in RPBE. Of 5 differences over 0.3 eV between those cases, r²SCAN+rVV10 had the right sign in 3, and was off by 0.45 eV (55%) on average. One reference was measured in supercritical CO₂, and one is our slope through two measured rates. No barrier of a metal precursor, or on a nitride, was checked. As a rough test of energies, one molecule's ligand exchanges in r²SCAN+rVV10 released this share of a whole cycle's measured heat, which includes the film's condensation: 72% for Al₂O₃. RPBE has no dispersion term, so can put a state that dispersion binds, as it does a large adsorbed molecule, far too high. The methods' agreement is therefore also counted without it. A value “on a cluster” is a hybrid's on the slab, corrected to the named method on a cluster that is cut from it, and so isn't independent of that hybrid's."}, {"for": ["hydroxylated monoclinic HfO₂(-111), with 2.3 terminal OH and 2.3 bridging OH per nm²", "hydroxylated α-Al₂O₃(0001), with 15.3 bridging OH per nm²"], "about": "Plane-wave PAW DFT on slabs in the DFT code, with no zero-point terms. A learned potential proposed the structures, r²SCAN+rVV10 converged them, and any other method is a single point on those. This sort of step missed our check against measurements. Against 4 measured apparent activation energies, of silanes with silica's OH and of water with Al–CH₃, with zero-point terms added, r²SCAN+rVV10 was off by 0.27 eV on average (31% of their mean size), and too low in 2. On the same structures the error was 0.26 eV (30%) in HSE06-D3(BJ), 0.28 eV (33%) in rev-vdW-DF2, 0.48 eV (56%) in RPBE. Of 5 differences over 0.3 eV between those cases, r²SCAN+rVV10 had the right sign in 3, and was off by 0.45 eV (55%) on average. One reference was measured in supercritical CO₂, and one is our slope through two measured rates. No barrier of a metal precursor, or on a nitride, was checked. As a rough test of energies, one molecule's ligand exchanges in r²SCAN+rVV10 released this share of a whole cycle's measured heat, which includes the film's condensation: 72% for Al₂O₃. RPBE has no dispersion term, so can put a state that dispersion binds, as it does a large adsorbed molecule, far too high. The methods' agreement is therefore also counted without it."}], "members": [{"member": "Si(100)-(2×1), with one H on each dimer atom", "r²SCAN+rVV10": 1.98, "CCSD(T) on a cluster": 2.11, "HSE06-D3(BJ)": 1.86, "rev-vdW-DF2": 1.89, "RPBE": 2.28, "ωB97M-V": 2.07}, {"member": "amorphous SiO₂ with 4.1 OH per nm²", "note": "It lies at whichever site of one amorphous patch its own search chose, so a difference from another member can be that of their sites.", "r²SCAN+rVV10": 1.31, "CCSD(T) on a cluster": 1.32, "HSE06-D3(BJ)": 1.36, "rev-vdW-DF2": 1.33, "RPBE": 1.69, "ωB97M-V": 1.27}, {"member": "hydroxylated monoclinic HfO₂(-111), with 2.3 terminal OH and 2.3 bridging OH per nm²", "note": "Other bonds changed too, so its value isn't this step's."}, {"member": "hydroxylated α-Al₂O₃(0001), with 15.3 bridging OH per nm²", "note": "Its own record lists a doubt. Its largest rise ends at a product far above its lowest.", "r²SCAN+rVV10": 1.64, "HSE06-D3(BJ)": 1.63, "rev-vdW-DF2": 1.54, "RPBE": 2.03, "ωB97M-V": 1.73}, {"member": "α-cristobalite SiO₂(101) with 4.9 single silanols per nm²", "r²SCAN+rVV10": 1.27, "CCSD(T) on a cluster": 1.3, "HSE06-D3(BJ)": 1.35, "rev-vdW-DF2": 1.27, "RPBE": 1.54, "ωB97M-V": 1.24}], "agreement": {"margin": 0.03, "all methods but CCSD(T) on a cluster and RPBE": {"on_each_member's_sign": {"agree": 4, "disagree": 0}, "on_each_pair's_order": {"agree": 5, "disagree": 0, "too_close_to_tell": 1}}, "all methods": {"on_each_member's_sign": {"agree": 4, "disagree": 0}, "on_each_pair's_order": {"agree": 5, "disagree": 0, "too_close_to_tell": 1}}, "HSE06-D3(BJ) against r²SCAN+rVV10": {"on_each_member's_sign": {"agree": 4, "disagree": 0}, "on_each_pair's_order": {"agree": 5, "disagree": 0, "too_close_to_tell": 1}, "mean_difference": 0.0, "mean_absolute_difference_as_percent_of_the_mean_size": 4.2, "mean_absolute_difference_in_changes_between_members_as_percent_of_their_mean_size": 26.8}, "rev-vdW-DF2 against r²SCAN+rVV10": {"on_each_member's_sign": {"agree": 4, "disagree": 0}, "on_each_pair's_order": {"agree": 6, "disagree": 0}, "mean_difference": -0.0425, "mean_absolute_difference_as_percent_of_the_mean_size": 3.4, "mean_absolute_difference_in_changes_between_members_as_percent_of_their_mean_size": 18.3}, "ωB97M-V against r²SCAN+rVV10": {"on_each_member's_sign": {"agree": 4, "disagree": 0}, "on_each_pair's_order": {"agree": 5, "disagree": 0, "too_close_to_tell": 1}, "mean_difference": 0.0275, "mean_absolute_difference_as_percent_of_the_mean_size": 4.0, "mean_absolute_difference_in_changes_between_members_as_percent_of_their_mean_size": 20.7}, "RPBE against r²SCAN+rVV10": {"on_each_member's_sign": {"agree": 4, "disagree": 0}, "on_each_pair's_order": {"agree": 6, "disagree": 0}, "mean_difference": 0.335, "mean_absolute_difference_as_percent_of_the_mean_size": 21.6, "mean_absolute_difference_in_changes_between_members_as_percent_of_their_mean_size": 17.9}, "CCSD(T) on a cluster against r²SCAN+rVV10": {"on_each_member's_sign": {"agree": 3, "disagree": 0}, "on_each_pair's_order": {"agree": 2, "disagree": 0, "too_close_to_tell": 1}, "mean_difference": 0.0567, "mean_absolute_difference_as_percent_of_the_mean_size": 3.7, "mean_absolute_difference_in_changes_between_members_as_percent_of_their_mean_size": 16.9}}}, {"quantity": "the largest rise on the whole way from the reactants to the products, any desorption included, in eV", "methods_and_checks": [{"for": ["Si(100)-(2×1), with one H on each dimer atom"], "about": "Plane-wave PAW DFT on slabs in the DFT code, with no zero-point terms. A learned potential proposed the structures, r²SCAN+rVV10 converged them, and any other method is a single point on those. This sort of step hasn't been checked against measurements. Where 17 of our saddles' energies from the gas were set against experiments, mostly for small molecules on silicon and metals, r²SCAN+rVV10 was off by 0.38 eV on average (70% of their mean size), and too low in 16. On the same structures the error was 0.30 eV (55%) in rev-vdW-DF2, 0.28 eV (51%) in RPBE. RPBE has no dispersion term, so can put a state that dispersion binds, as it does a large adsorbed molecule, far too high. The methods' agreement is therefore also counted without it. A value “on a cluster” is a hybrid's on the slab, corrected to the named method on a cluster that is cut from it, and so isn't independent of that hybrid's."}, {"for": ["amorphous SiO₂ with 4.1 OH per nm²", "α-cristobalite SiO₂(101) with 4.9 single silanols per nm²"], "about": "Plane-wave PAW DFT on slabs in the DFT code, with no zero-point terms. A learned potential proposed the structures, r²SCAN+rVV10 converged them, and any other method is a single point on those. This sort of step missed our check against measurements. Against 4 measured apparent activation energies, of silanes with silica's OH and of water with Al–CH₃, with zero-point terms added, r²SCAN+rVV10 was off by 0.27 eV on average (31% of their mean size), and too low in 2. On the same structures the error was 0.26 eV (30%) in HSE06-D3(BJ), 0.28 eV (33%) in rev-vdW-DF2, 0.48 eV (56%) in RPBE. Of 5 differences over 0.3 eV between those cases, r²SCAN+rVV10 had the right sign in 3, and was off by 0.45 eV (55%) on average. One reference was measured in supercritical CO₂, and one is our slope through two measured rates. No barrier of a metal precursor, or on a nitride, was checked. As a rough test of energies, one molecule's ligand exchanges in r²SCAN+rVV10 released this share of a whole cycle's measured heat, which includes the film's condensation: 72% for Al₂O₃. RPBE has no dispersion term, so can put a state that dispersion binds, as it does a large adsorbed molecule, far too high. The methods' agreement is therefore also counted without it. A value “on a cluster” is a hybrid's on the slab, corrected to the named method on a cluster that is cut from it, and so isn't independent of that hybrid's."}, {"for": ["hydroxylated monoclinic HfO₂(-111), with 2.3 terminal OH and 2.3 bridging OH per nm²", "hydroxylated α-Al₂O₃(0001), with 15.3 bridging OH per nm²"], "about": "Plane-wave PAW DFT on slabs in the DFT code, with no zero-point terms. A learned potential proposed the structures, r²SCAN+rVV10 converged them, and any other method is a single point on those. This sort of step missed our check against measurements. Against 4 measured apparent activation energies, of silanes with silica's OH and of water with Al–CH₃, with zero-point terms added, r²SCAN+rVV10 was off by 0.27 eV on average (31% of their mean size), and too low in 2. On the same structures the error was 0.26 eV (30%) in HSE06-D3(BJ), 0.28 eV (33%) in rev-vdW-DF2, 0.48 eV (56%) in RPBE. Of 5 differences over 0.3 eV between those cases, r²SCAN+rVV10 had the right sign in 3, and was off by 0.45 eV (55%) on average. One reference was measured in supercritical CO₂, and one is our slope through two measured rates. No barrier of a metal precursor, or on a nitride, was checked. As a rough test of energies, one molecule's ligand exchanges in r²SCAN+rVV10 released this share of a whole cycle's measured heat, which includes the film's condensation: 72% for Al₂O₃. RPBE has no dispersion term, so can put a state that dispersion binds, as it does a large adsorbed molecule, far too high. The methods' agreement is therefore also counted without it."}], "members": [{"member": "Si(100)-(2×1), with one H on each dimer atom", "r²SCAN+rVV10": 1.98, "CCSD(T) on a cluster": 2.11, "HSE06-D3(BJ)": 1.86, "rev-vdW-DF2": 1.89, "RPBE": 2.58, "ωB97M-V": 2.07}, {"member": "amorphous SiO₂ with 4.1 OH per nm²", "note": "It lies at whichever site of one amorphous patch its own search chose, so a difference from another member can be that of their sites.", "r²SCAN+rVV10": 1.31, "CCSD(T) on a cluster": 1.32, "HSE06-D3(BJ)": 1.36, "rev-vdW-DF2": 1.33, "RPBE": 1.69, "ωB97M-V": 1.27}, {"member": "hydroxylated monoclinic HfO₂(-111), with 2.3 terminal OH and 2.3 bridging OH per nm²", "note": "Other bonds changed too, so its value isn't this step's."}, {"member": "hydroxylated α-Al₂O₃(0001), with 15.3 bridging OH per nm²", "note": "Its own record lists a doubt. Its largest rise ends at a product far above its lowest.", "r²SCAN+rVV10": 2.41, "HSE06-D3(BJ)": 2.37, "rev-vdW-DF2": 2.24, "RPBE": 2.33, "ωB97M-V": 2.37}, {"member": "α-cristobalite SiO₂(101) with 4.9 single silanols per nm²", "r²SCAN+rVV10": 1.27, "CCSD(T) on a cluster": 1.3, "HSE06-D3(BJ)": 1.35, "rev-vdW-DF2": 1.27, "RPBE": 1.58, "ωB97M-V": 1.24}], "agreement": {"margin": 0.03, "all methods but CCSD(T) on a cluster and RPBE": {"on_each_member's_sign": {"agree": 4, "disagree": 0}, "on_each_pair's_order": {"agree": 5, "disagree": 0, "too_close_to_tell": 1}}, "all methods": {"on_each_member's_sign": {"agree": 4, "disagree": 0}, "on_each_pair's_order": {"agree": 4, "disagree": 1, "too_close_to_tell": 1}}, "HSE06-D3(BJ) against r²SCAN+rVV10": {"on_each_member's_sign": {"agree": 4, "disagree": 0}, "on_each_pair's_order": {"agree": 5, "disagree": 0, "too_close_to_tell": 1}, "mean_difference": -0.0075, "mean_absolute_difference_as_percent_of_the_mean_size": 4.2, "mean_absolute_difference_in_changes_between_members_as_percent_of_their_mean_size": 16.9}, "rev-vdW-DF2 against r²SCAN+rVV10": {"on_each_member's_sign": {"agree": 4, "disagree": 0}, "on_each_pair's_order": {"agree": 6, "disagree": 0}, "mean_difference": -0.06, "mean_absolute_difference_as_percent_of_the_mean_size": 4.0, "mean_absolute_difference_in_changes_between_members_as_percent_of_their_mean_size": 16.1}, "ωB97M-V against r²SCAN+rVV10": {"on_each_member's_sign": {"agree": 4, "disagree": 0}, "on_each_pair's_order": {"agree": 5, "disagree": 0, "too_close_to_tell": 1}, "mean_difference": -0.005, "mean_absolute_difference_as_percent_of_the_mean_size": 2.9, "mean_absolute_difference_in_changes_between_members_as_percent_of_their_mean_size": 9.8}, "RPBE against r²SCAN+rVV10": {"on_each_member's_sign": {"agree": 4, "disagree": 0}, "on_each_pair's_order": {"agree": 5, "disagree": 1}, "mean_difference": 0.302, "mean_absolute_difference_as_percent_of_the_mean_size": 19.7, "mean_absolute_difference_in_changes_between_members_as_percent_of_their_mean_size": 51.6}, "CCSD(T) on a cluster against r²SCAN+rVV10": {"on_each_member's_sign": {"agree": 3, "disagree": 0}, "on_each_pair's_order": {"agree": 2, "disagree": 0, "too_close_to_tell": 1}, "mean_difference": 0.0567, "mean_absolute_difference_as_percent_of_the_mean_size": 3.7, "mean_absolute_difference_in_changes_between_members_as_percent_of_their_mean_size": 16.9}}}, {"quantity": "the saddle's energy from the gas, in eV"}, {"quantity": "the adsorption energy, in eV", "methods_and_checks": [{"for": ["Si(100)-(2×1), with one H on each dimer atom"], "about": "Plane-wave PAW DFT on slabs in the DFT code, with no zero-point terms. A learned potential proposed the structures, r²SCAN+rVV10 converged them, and any other method is a single point on those. This sort of step hasn't been checked against measurements. Where 17 of our saddles' energies from the gas were set against experiments, mostly for small molecules on silicon and metals, r²SCAN+rVV10 was off by 0.38 eV on average (70% of their mean size), and too low in 16. On the same structures the error was 0.30 eV (55%) in rev-vdW-DF2, 0.28 eV (51%) in RPBE. RPBE has no dispersion term, so can put a state that dispersion binds, as it does a large adsorbed molecule, far too high. The methods' agreement is therefore also counted without it. A value “on a cluster” is a hybrid's on the slab, corrected to the named method on a cluster that is cut from it, and so isn't independent of that hybrid's."}, {"for": ["amorphous SiO₂ with 4.1 OH per nm²", "α-cristobalite SiO₂(101) with 4.9 single silanols per nm²"], "about": "Plane-wave PAW DFT on slabs in the DFT code, with no zero-point terms. A learned potential proposed the structures, r²SCAN+rVV10 converged them, and any other method is a single point on those. This sort of step missed our check against measurements. Against 4 measured apparent activation energies, of silanes with silica's OH and of water with Al–CH₃, with zero-point terms added, r²SCAN+rVV10 was off by 0.27 eV on average (31% of their mean size), and too low in 2. On the same structures the error was 0.26 eV (30%) in HSE06-D3(BJ), 0.28 eV (33%) in rev-vdW-DF2, 0.48 eV (56%) in RPBE. Of 5 differences over 0.3 eV between those cases, r²SCAN+rVV10 had the right sign in 3, and was off by 0.45 eV (55%) on average. One reference was measured in supercritical CO₂, and one is our slope through two measured rates. No barrier of a metal precursor, or on a nitride, was checked. As a rough test of energies, one molecule's ligand exchanges in r²SCAN+rVV10 released this share of a whole cycle's measured heat, which includes the film's condensation: 72% for Al₂O₃. RPBE has no dispersion term, so can put a state that dispersion binds, as it does a large adsorbed molecule, far too high. The methods' agreement is therefore also counted without it. A value “on a cluster” is a hybrid's on the slab, corrected to the named method on a cluster that is cut from it, and so isn't independent of that hybrid's."}, {"for": ["hydroxylated monoclinic HfO₂(-111), with 2.3 terminal OH and 2.3 bridging OH per nm²", "hydroxylated α-Al₂O₃(0001), with 15.3 bridging OH per nm²"], "about": "Plane-wave PAW DFT on slabs in the DFT code, with no zero-point terms. A learned potential proposed the structures, r²SCAN+rVV10 converged them, and any other method is a single point on those. This sort of step missed our check against measurements. Against 4 measured apparent activation energies, of silanes with silica's OH and of water with Al–CH₃, with zero-point terms added, r²SCAN+rVV10 was off by 0.27 eV on average (31% of their mean size), and too low in 2. On the same structures the error was 0.26 eV (30%) in HSE06-D3(BJ), 0.28 eV (33%) in rev-vdW-DF2, 0.48 eV (56%) in RPBE. Of 5 differences over 0.3 eV between those cases, r²SCAN+rVV10 had the right sign in 3, and was off by 0.45 eV (55%) on average. One reference was measured in supercritical CO₂, and one is our slope through two measured rates. No barrier of a metal precursor, or on a nitride, was checked. As a rough test of energies, one molecule's ligand exchanges in r²SCAN+rVV10 released this share of a whole cycle's measured heat, which includes the film's condensation: 72% for Al₂O₃. RPBE has no dispersion term, so can put a state that dispersion binds, as it does a large adsorbed molecule, far too high. The methods' agreement is therefore also counted without it."}], "members": [{"member": "Si(100)-(2×1), with one H on each dimer atom", "r²SCAN+rVV10": -0.38, "CCSD(T) on a cluster": -0.47, "HSE06-D3(BJ)": -0.51, "rev-vdW-DF2": -0.4, "RPBE": 0.3, "ωB97M-V": -0.48}, {"member": "amorphous SiO₂ with 4.1 OH per nm²", "note": "It lies at whichever site of one amorphous patch its own search chose, so a difference from another member can be that of their sites.", "r²SCAN+rVV10": -1.04, "CCSD(T) on a cluster": -1.03, "HSE06-D3(BJ)": -1.09, "rev-vdW-DF2": -1.01, "RPBE": -0.14, "ωB97M-V": -1.04}, {"member": "hydroxylated monoclinic HfO₂(-111), with 2.3 terminal OH and 2.3 bridging OH per nm²", "note": "Its own record lists a doubt. Its barrier is out of a deeper well, in which a ligand has passed to the surface.", "r²SCAN+rVV10": -1.28, "HSE06-D3(BJ)": -1.33, "rev-vdW-DF2": -1.02, "RPBE": 0.49, "ωB97M-V": -1.38}, {"member": "hydroxylated α-Al₂O₃(0001), with 15.3 bridging OH per nm²", "note": "Its own record lists a doubt. Its largest rise ends at a product far above its lowest.", "r²SCAN+rVV10": -0.82, "HSE06-D3(BJ)": -0.91, "rev-vdW-DF2": -0.74, "RPBE": 0.3, "ωB97M-V": -0.88}, {"member": "α-cristobalite SiO₂(101) with 4.9 single silanols per nm²", "r²SCAN+rVV10": -0.87, "CCSD(T) on a cluster": -0.88, "HSE06-D3(BJ)": -0.93, "rev-vdW-DF2": -0.82, "RPBE": 0.04, "ωB97M-V": -0.87}], "agreement": {"margin": 0.03, "all methods but CCSD(T) on a cluster and RPBE": {"on_each_member's_sign": {"agree": 5, "disagree": 0}, "on_each_pair's_order": {"agree": 8, "disagree": 0, "too_close_to_tell": 2}}, "all methods": {"on_each_member's_sign": {"agree": 1, "disagree": 4}, "on_each_pair's_order": {"agree": 4, "disagree": 4, "too_close_to_tell": 2}}, "HSE06-D3(BJ) against r²SCAN+rVV10": {"on_each_member's_sign": {"agree": 5, "disagree": 0}, "on_each_pair's_order": {"agree": 9, "disagree": 0, "too_close_to_tell": 1}, "mean_difference": -0.076, "mean_absolute_difference_as_percent_of_the_mean_size": 8.7, "mean_absolute_difference_in_changes_between_members_as_percent_of_their_mean_size": 9.9}, "rev-vdW-DF2 against r²SCAN+rVV10": {"on_each_member's_sign": {"agree": 5, "disagree": 0}, "on_each_pair's_order": {"agree": 9, "disagree": 0, "too_close_to_tell": 1}, "mean_difference": 0.08, "mean_absolute_difference_as_percent_of_the_mean_size": 10.0, "mean_absolute_difference_in_changes_between_members_as_percent_of_their_mean_size": 30.2}, "ωB97M-V against r²SCAN+rVV10": {"on_each_member's_sign": {"agree": 5, "disagree": 0}, "on_each_pair's_order": {"agree": 9, "disagree": 0, "too_close_to_tell": 1}, "mean_difference": -0.052, "mean_absolute_difference_as_percent_of_the_mean_size": 5.9, "mean_absolute_difference_in_changes_between_members_as_percent_of_their_mean_size": 14.9}, "RPBE against r²SCAN+rVV10": {"on_each_member's_sign": {"agree": 1, "disagree": 4}, "on_each_pair's_order": {"agree": 5, "disagree": 4, "too_close_to_tell": 1}, "mean_difference": 1.08, "mean_absolute_difference_as_percent_of_the_mean_size": 122.6, "mean_absolute_difference_in_changes_between_members_as_percent_of_their_mean_size": 118.8}, "CCSD(T) on a cluster against r²SCAN+rVV10": {"on_each_member's_sign": {"agree": 3, "disagree": 0}, "on_each_pair's_order": {"agree": 3, "disagree": 0}, "mean_difference": -0.03, "mean_absolute_difference_as_percent_of_the_mean_size": 4.8, "mean_absolute_difference_in_changes_between_members_as_percent_of_their_mean_size": 15.2}}}, {"quantity": "the reaction energy, in eV", "methods_and_checks": [{"for": ["Si(100)-(2×1), with one H on each dimer atom"], "about": "Plane-wave PAW DFT on slabs in the DFT code, with no zero-point terms. A learned potential proposed the structures, r²SCAN+rVV10 converged them, and any other method is a single point on those. This sort of step hasn't been checked against measurements. Where 17 of our saddles' energies from the gas were set against experiments, mostly for small molecules on silicon and metals, r²SCAN+rVV10 was off by 0.38 eV on average (70% of their mean size), and too low in 16. On the same structures the error was 0.30 eV (55%) in rev-vdW-DF2, 0.28 eV (51%) in RPBE. RPBE has no dispersion term, so can put a state that dispersion binds, as it does a large adsorbed molecule, far too high. The methods' agreement is therefore also counted without it. A value “on a cluster” is a hybrid's on the slab, corrected to the named method on a cluster that is cut from it, and so isn't independent of that hybrid's."}, {"for": ["amorphous SiO₂ with 4.1 OH per nm²", "α-cristobalite SiO₂(101) with 4.9 single silanols per nm²"], "about": "Plane-wave PAW DFT on slabs in the DFT code, with no zero-point terms. A learned potential proposed the structures, r²SCAN+rVV10 converged them, and any other method is a single point on those. This sort of step missed our check against measurements. Against 4 measured apparent activation energies, of silanes with silica's OH and of water with Al–CH₃, with zero-point terms added, r²SCAN+rVV10 was off by 0.27 eV on average (31% of their mean size), and too low in 2. On the same structures the error was 0.26 eV (30%) in HSE06-D3(BJ), 0.28 eV (33%) in rev-vdW-DF2, 0.48 eV (56%) in RPBE. Of 5 differences over 0.3 eV between those cases, r²SCAN+rVV10 had the right sign in 3, and was off by 0.45 eV (55%) on average. One reference was measured in supercritical CO₂, and one is our slope through two measured rates. No barrier of a metal precursor, or on a nitride, was checked. As a rough test of energies, one molecule's ligand exchanges in r²SCAN+rVV10 released this share of a whole cycle's measured heat, which includes the film's condensation: 72% for Al₂O₃. RPBE has no dispersion term, so can put a state that dispersion binds, as it does a large adsorbed molecule, far too high. The methods' agreement is therefore also counted without it. A value “on a cluster” is a hybrid's on the slab, corrected to the named method on a cluster that is cut from it, and so isn't independent of that hybrid's."}, {"for": ["hydroxylated monoclinic HfO₂(-111), with 2.3 terminal OH and 2.3 bridging OH per nm²", "hydroxylated α-Al₂O₃(0001), with 15.3 bridging OH per nm²"], "about": "Plane-wave PAW DFT on slabs in the DFT code, with no zero-point terms. A learned potential proposed the structures, r²SCAN+rVV10 converged them, and any other method is a single point on those. This sort of step missed our check against measurements. Against 4 measured apparent activation energies, of silanes with silica's OH and of water with Al–CH₃, with zero-point terms added, r²SCAN+rVV10 was off by 0.27 eV on average (31% of their mean size), and too low in 2. On the same structures the error was 0.26 eV (30%) in HSE06-D3(BJ), 0.28 eV (33%) in rev-vdW-DF2, 0.48 eV (56%) in RPBE. Of 5 differences over 0.3 eV between those cases, r²SCAN+rVV10 had the right sign in 3, and was off by 0.45 eV (55%) on average. One reference was measured in supercritical CO₂, and one is our slope through two measured rates. No barrier of a metal precursor, or on a nitride, was checked. As a rough test of energies, one molecule's ligand exchanges in r²SCAN+rVV10 released this share of a whole cycle's measured heat, which includes the film's condensation: 72% for Al₂O₃. RPBE has no dispersion term, so can put a state that dispersion binds, as it does a large adsorbed molecule, far too high. The methods' agreement is therefore also counted without it."}], "members": [{"member": "Si(100)-(2×1), with one H on each dimer atom", "r²SCAN+rVV10": 0.7, "CCSD(T) on a cluster": 0.64, "HSE06-D3(BJ)": 0.39, "rev-vdW-DF2": 0.59, "RPBE": 0.91, "ωB97M-V": 0.68}, {"member": "amorphous SiO₂ with 4.1 OH per nm²", "note": "It lies at whichever site of one amorphous patch its own search chose, so a difference from another member can be that of their sites.", "r²SCAN+rVV10": -0.46, "CCSD(T) on a cluster": -0.5, "HSE06-D3(BJ)": -0.56, "rev-vdW-DF2": -0.43, "RPBE": -0.06, "ωB97M-V": -0.49}, {"member": "hydroxylated monoclinic HfO₂(-111), with 2.3 terminal OH and 2.3 bridging OH per nm²", "note": "Its own record lists a doubt. Its barrier is out of a deeper well, in which a ligand has passed to the surface.", "r²SCAN+rVV10": -0.53, "HSE06-D3(BJ)": -0.69, "rev-vdW-DF2": -0.42, "RPBE": 0.23, "ωB97M-V": -0.63}, {"member": "hydroxylated α-Al₂O₃(0001), with 15.3 bridging OH per nm²", "note": "Its own record lists a doubt. Its largest rise ends at a product far above its lowest.", "r²SCAN+rVV10": -0.04, "HSE06-D3(BJ)": -0.18, "rev-vdW-DF2": 0.03, "RPBE": 0.81, "ωB97M-V": -0.12}, {"member": "α-cristobalite SiO₂(101) with 4.9 single silanols per nm²", "r²SCAN+rVV10": -0.43, "CCSD(T) on a cluster": -0.47, "HSE06-D3(BJ)": -0.56, "rev-vdW-DF2": -0.39, "RPBE": -0.04, "ωB97M-V": -0.47}], "agreement": {"margin": 0.03, "all methods but CCSD(T) on a cluster and RPBE": {"on_each_member's_sign": {"agree": 4, "disagree": 0, "too_close_to_tell": 1}, "on_each_pair's_order": {"agree": 7, "disagree": 0, "too_close_to_tell": 3}}, "all methods": {"on_each_member's_sign": {"agree": 3, "disagree": 2}, "on_each_pair's_order": {"agree": 7, "disagree": 2, "too_close_to_tell": 1}}, "HSE06-D3(BJ) against r²SCAN+rVV10": {"on_each_member's_sign": {"agree": 5, "disagree": 0}, "on_each_pair's_order": {"agree": 9, "disagree": 0, "too_close_to_tell": 1}, "mean_difference": -0.168, "mean_absolute_difference_as_percent_of_the_mean_size": 38.9, "mean_absolute_difference_in_changes_between_members_as_percent_of_their_mean_size": 15.6}, "rev-vdW-DF2 against r²SCAN+rVV10": {"on_each_member's_sign": {"agree": 4, "disagree": 0, "too_close_to_tell": 1}, "on_each_pair's_order": {"agree": 7, "disagree": 0, "too_close_to_tell": 3}, "mean_difference": 0.028, "mean_absolute_difference_as_percent_of_the_mean_size": 16.7, "mean_absolute_difference_in_changes_between_members_as_percent_of_their_mean_size": 16.7}, "ωB97M-V against r²SCAN+rVV10": {"on_each_member's_sign": {"agree": 5, "disagree": 0}, "on_each_pair's_order": {"agree": 9, "disagree": 0, "too_close_to_tell": 1}, "mean_difference": -0.054, "mean_absolute_difference_as_percent_of_the_mean_size": 12.5, "mean_absolute_difference_in_changes_between_members_as_percent_of_their_mean_size": 7.3}, "RPBE against r²SCAN+rVV10": {"on_each_member's_sign": {"agree": 3, "disagree": 2}, "on_each_pair's_order": {"agree": 7, "disagree": 2, "too_close_to_tell": 1}, "mean_difference": 0.522, "mean_absolute_difference_as_percent_of_the_mean_size": 120.8, "mean_absolute_difference_in_changes_between_members_as_percent_of_their_mean_size": 57.3}, "CCSD(T) on a cluster against r²SCAN+rVV10": {"on_each_member's_sign": {"agree": 3, "disagree": 0}, "on_each_pair's_order": {"agree": 2, "disagree": 0, "too_close_to_tell": 1}, "mean_difference": -0.0467, "mean_absolute_difference_as_percent_of_the_mean_size": 8.8, "mean_absolute_difference_in_changes_between_members_as_percent_of_their_mean_size": 1.7}}}]}